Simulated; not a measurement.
{"series": "A free film of polar orthorhombic (Pca2₁) Hf0.5Zr0.5O2 with (101) faces, 6 layers of cations thick, at its crystal's own lattice", "what_changes": "what cancels the polarisation's bound charge", "about": "These values are gathered from the members' own records, and the series may have further members that aren't given here. A pair of members is compared in the methods that have both. The methods disagree on it if two put it in opposite orders, each by more than any stated margin, and it's otherwise too close to tell if one is within that margin. Signs are counted likewise. A percentage is null where the mean size is within the margin. Agreement between methods doesn't show that they're right.", "quantities": [{"quantity": "the film's gap, in eV", "methods_and_checks": [{"for": ["nothing"], "about": "Single points, in VASP unless another code is named, on r²SCAN+rVV10 structures that the learned potential PET-MAD searched, at 0 K with static nuclei. One-shot HSE06 is HSE06's energy and levels on r²SCAN+rVV10's orbitals, without self-consistency. The crystals' ionisation energies in HSE06, one-shot or self-consistent, against 9 from photoemission on oxides and GaN: 7% off on average (our mark is 10%), and 3 are too large in size; the changes between them are 71% off (mark 50%), and 24 of 27 go the right way. This missed our marks. A search with twice the effort, from another seed, found a lower form, by over 0.02 J/m², in 0 of 40 bare films that keep their phase. The largest gain was 0.00 J/m², or 0% of their mean surface energy. The records give the forms so found, but a film with no such start may have missed as much. One-shot gaps are wider than self-consistent ones by 10% in TiO2, 32% in CeO2, and within 5% of them in our other compounds that had both."}, {"for": ["1 × (F⁻ added on the polarisation's positive face and O replaced by F on its negative one)"], "about": "Single points, in VASP unless another code is named, on r²SCAN+rVV10 structures that the learned potential PET-MAD searched, at 0 K with static nuclei. One-shot HSE06 is HSE06's energy and levels on r²SCAN+rVV10's orbitals, without self-consistency. The crystals' ionisation energies in HSE06, one-shot or self-consistent, against 9 from photoemission on oxides and GaN: 7% off on average (our mark is 10%), and 3 are too large in size; the changes between them are 71% off (mark 50%), and 24 of 27 go the right way. This missed our marks. A search with twice the effort, from another seed, found a lower form, by over 0.02 J/m², in 3 of 34 films with an ending or moved ions that keep their phase. The largest gain was 0.09 J/m², or 8% of their mean surface energy. The records give the forms so found, but a film with no such start may have missed as much. One-shot gaps are wider than self-consistent ones by 10% in TiO2, 32% in CeO2, and within 5% of them in our other compounds that had both."}, {"for": ["1 × (OH⁻ added on the polarisation's positive face and H⁺ added on its negative one)"], "about": "Single points, in VASP unless another code is named, on r²SCAN+rVV10 structures that the learned potential PET-MAD searched, at 0 K with static nuclei. One-shot HSE06 is HSE06's energy and levels on r²SCAN+rVV10's orbitals, without self-consistency. The crystals' ionisation energies in HSE06, one-shot or self-consistent, against 9 from photoemission on oxides and GaN: 7% off on average (our mark is 10%), and 3 are too large in size; the changes between them are 71% off (mark 50%), and 24 of 27 go the right way. This missed our marks. A search with twice the effort, from another seed, found a lower form, by over 0.02 J/m², in 3 of 34 films with an ending or moved ions that keep their phase. The largest gain was 0.09 J/m², or 8% of their mean surface energy. The records give the forms so found, but a film with no such start may have missed as much. With hydrogen on the faces, the levels depend on which of several nearly tied arrangements is lowest. In 33 of our first 94 watered films with several forms, those within 0.1 eV of each other differed by over 0.5 eV in the vacuum's step, and by up to 1.9 eV, or 30% of an ionisation energy. One-shot gaps are wider than self-consistent ones by 10% in TiO2, 32% in CeO2, and within 5% of them in our other compounds that had both."}], "members": [{"member": "nothing", "note": "A film that we count as having left this phase is 0.07 J/m² lower in r²SCAN+rVV10. Its faces have over 11 μC/cm² of uncancelled charge.", "r²SCAN+rVV10": 3.7, "one-shot HSE06": 4.91, "HSE06": 4.76}, {"member": "1 × (F⁻ added on the polarisation's positive face and O replaced by F on its negative one)", "note": "The bare film that its change counts from is only metastable, 0.07 J/m² over one that has left the phase, in r²SCAN+rVV10.", "r²SCAN+rVV10": 4.12, "one-shot HSE06": 5.3, "HSE06": 5.16}, {"member": "1 × (OH⁻ added on the polarisation's positive face and H⁺ added on its negative one)", "note": "The bare film that its change counts from is only metastable, 0.07 J/m² over one that has left the phase, in r²SCAN+rVV10.", "r²SCAN+rVV10": 4.34, "one-shot HSE06": 5.54, "HSE06": 5.43}], "agreement": {"margin": 0.05, "all methods": {"on_each_member's_sign": {"agree": 3, "disagree": 0}, "on_each_pair's_order": {"agree": 3, "disagree": 0}}, "one-shot HSE06 against r²SCAN+rVV10": {"on_each_member's_sign": {"agree": 3, "disagree": 0}, "on_each_pair's_order": {"agree": 3, "disagree": 0}, "mean_difference": 1.2, "mean_absolute_difference_as_percent_of_the_mean_size": 29.5, "mean_absolute_difference_in_changes_between_members_as_percent_of_their_mean_size": 4.7}, "HSE06 against r²SCAN+rVV10": {"on_each_member's_sign": {"agree": 3, "disagree": 0}, "on_each_pair's_order": {"agree": 3, "disagree": 0}, "mean_difference": 1.06, "mean_absolute_difference_as_percent_of_the_mean_size": 26.2, "mean_absolute_difference_in_changes_between_members_as_percent_of_their_mean_size": 7.8}}}, {"quantity": "the crystal's ionisation energy through the film's faces, as their mean, in eV", "methods_and_checks": [{"for": ["nothing"], "about": "Single points, in VASP unless another code is named, on r²SCAN+rVV10 structures that the learned potential PET-MAD searched, at 0 K with static nuclei. One-shot HSE06 is HSE06's energy and levels on r²SCAN+rVV10's orbitals, without self-consistency. The crystals' ionisation energies in HSE06, one-shot or self-consistent, against 9 from photoemission on oxides and GaN: 7% off on average (our mark is 10%), and 3 are too large in size; the changes between them are 71% off (mark 50%), and 24 of 27 go the right way. This missed our marks. A search with twice the effort, from another seed, found a lower form, by over 0.02 J/m², in 0 of 40 bare films that keep their phase. The largest gain was 0.00 J/m², or 0% of their mean surface energy. The records give the forms so found, but a film with no such start may have missed as much. One-shot gaps are wider than self-consistent ones by 10% in TiO2, 32% in CeO2, and within 5% of them in our other compounds that had both."}, {"for": ["1 × (F⁻ added on the polarisation's positive face and O replaced by F on its negative one)"], "about": "Single points, in VASP unless another code is named, on r²SCAN+rVV10 structures that the learned potential PET-MAD searched, at 0 K with static nuclei. One-shot HSE06 is HSE06's energy and levels on r²SCAN+rVV10's orbitals, without self-consistency. The crystals' ionisation energies in HSE06, one-shot or self-consistent, against 9 from photoemission on oxides and GaN: 7% off on average (our mark is 10%), and 3 are too large in size; the changes between them are 71% off (mark 50%), and 24 of 27 go the right way. This missed our marks. A search with twice the effort, from another seed, found a lower form, by over 0.02 J/m², in 3 of 34 films with an ending or moved ions that keep their phase. The largest gain was 0.09 J/m², or 8% of their mean surface energy. The records give the forms so found, but a film with no such start may have missed as much. One-shot gaps are wider than self-consistent ones by 10% in TiO2, 32% in CeO2, and within 5% of them in our other compounds that had both."}, {"for": ["1 × (OH⁻ added on the polarisation's positive face and H⁺ added on its negative one)"], "about": "Single points, in VASP unless another code is named, on r²SCAN+rVV10 structures that the learned potential PET-MAD searched, at 0 K with static nuclei. One-shot HSE06 is HSE06's energy and levels on r²SCAN+rVV10's orbitals, without self-consistency. The crystals' ionisation energies in HSE06, one-shot or self-consistent, against 9 from photoemission on oxides and GaN: 7% off on average (our mark is 10%), and 3 are too large in size; the changes between them are 71% off (mark 50%), and 24 of 27 go the right way. This missed our marks. A search with twice the effort, from another seed, found a lower form, by over 0.02 J/m², in 3 of 34 films with an ending or moved ions that keep their phase. The largest gain was 0.09 J/m², or 8% of their mean surface energy. The records give the forms so found, but a film with no such start may have missed as much. With hydrogen on the faces, the levels depend on which of several nearly tied arrangements is lowest. In 33 of our first 94 watered films with several forms, those within 0.1 eV of each other differed by over 0.5 eV in the vacuum's step, and by up to 1.9 eV, or 30% of an ionisation energy. One-shot gaps are wider than self-consistent ones by 10% in TiO2, 32% in CeO2, and within 5% of them in our other compounds that had both."}], "members": [{"member": "nothing", "note": "A film that we count as having left this phase is 0.07 J/m² lower in r²SCAN+rVV10. Its faces have over 11 μC/cm² of uncancelled charge."}, {"member": "1 × (F⁻ added on the polarisation's positive face and O replaced by F on its negative one)", "note": "The bare film that its change counts from is only metastable, 0.07 J/m² over one that has left the phase, in r²SCAN+rVV10.", "r²SCAN+rVV10": 7.44, "one-shot HSE06": 8.19, "HSE06": 8.17}, {"member": "1 × (OH⁻ added on the polarisation's positive face and H⁺ added on its negative one)", "note": "The bare film that its change counts from is only metastable, 0.07 J/m² over one that has left the phase, in r²SCAN+rVV10.", "r²SCAN+rVV10": 6.27, "one-shot HSE06": 7.02, "HSE06": 6.95}], "agreement": {"margin": 0.05, "all methods": {"on_each_member's_sign": {"agree": 2, "disagree": 0}, "on_each_pair's_order": {"agree": 1, "disagree": 0}}, "one-shot HSE06 against r²SCAN+rVV10": {"on_each_member's_sign": {"agree": 2, "disagree": 0}, "on_each_pair's_order": {"agree": 1, "disagree": 0}, "mean_difference": 0.75, "mean_absolute_difference_as_percent_of_the_mean_size": 10.9, "mean_absolute_difference_in_changes_between_members_as_percent_of_their_mean_size": 0.0}, "HSE06 against r²SCAN+rVV10": {"on_each_member's_sign": {"agree": 2, "disagree": 0}, "on_each_pair's_order": {"agree": 1, "disagree": 0}, "mean_difference": 0.705, "mean_absolute_difference_as_percent_of_the_mean_size": 10.3, "mean_absolute_difference_in_changes_between_members_as_percent_of_their_mean_size": 4.3}}}, {"quantity": "the mean surface stress, in N/m", "methods_and_checks": [{"for": ["nothing"], "about": "Single points, in VASP unless another code is named, on r²SCAN+rVV10 structures that the learned potential PET-MAD searched, at 0 K with static nuclei. One-shot HSE06 is HSE06's energy and levels on r²SCAN+rVV10's orbitals, without self-consistency. It hasn't been checked against measurements. A search with twice the effort, from another seed, found a lower form, by over 0.02 J/m², in 0 of 40 bare films that keep their phase. The largest gain was 0.00 J/m², or 0% of their mean surface energy. The records give the forms so found, but a film with no such start may have missed as much."}, {"for": ["1 × (F⁻ added on the polarisation's positive face and O replaced by F on its negative one)", "1 × (OH⁻ added on the polarisation's positive face and H⁺ added on its negative one)"], "about": "Single points, in VASP unless another code is named, on r²SCAN+rVV10 structures that the learned potential PET-MAD searched, at 0 K with static nuclei. One-shot HSE06 is HSE06's energy and levels on r²SCAN+rVV10's orbitals, without self-consistency. It hasn't been checked against measurements. A search with twice the effort, from another seed, found a lower form, by over 0.02 J/m², in 3 of 34 films with an ending or moved ions that keep their phase. The largest gain was 0.09 J/m², or 8% of their mean surface energy. The records give the forms so found, but a film with no such start may have missed as much."}], "members": [{"member": "nothing", "note": "A film that we count as having left this phase is 0.07 J/m² lower in r²SCAN+rVV10. Its faces have over 11 μC/cm² of uncancelled charge."}, {"member": "1 × (F⁻ added on the polarisation's positive face and O replaced by F on its negative one)", "note": "The bare film that its change counts from is only metastable, 0.07 J/m² over one that has left the phase, in r²SCAN+rVV10.", "r²SCAN+rVV10": 1.3}, {"member": "1 × (OH⁻ added on the polarisation's positive face and H⁺ added on its negative one)", "note": "The bare film that its change counts from is only metastable, 0.07 J/m² over one that has left the phase, in r²SCAN+rVV10.", "r²SCAN+rVV10": 3.02}]}, {"quantity": "the vacuum's level beside the polarisation's negative face, over that beside its positive one, in eV", "methods_and_checks": [{"for": ["nothing"], "about": "Single points, in VASP unless another code is named, on r²SCAN+rVV10 structures that the learned potential PET-MAD searched, at 0 K with static nuclei. One-shot HSE06 is HSE06's energy and levels on r²SCAN+rVV10's orbitals, without self-consistency. It hasn't been checked against measurements. A search with twice the effort, from another seed, found a lower form, by over 0.02 J/m², in 0 of 40 bare films that keep their phase. The largest gain was 0.00 J/m², or 0% of their mean surface energy. The records give the forms so found, but a film with no such start may have missed as much."}, {"for": ["1 × (F⁻ added on the polarisation's positive face and O replaced by F on its negative one)"], "about": "Single points, in VASP unless another code is named, on r²SCAN+rVV10 structures that the learned potential PET-MAD searched, at 0 K with static nuclei. One-shot HSE06 is HSE06's energy and levels on r²SCAN+rVV10's orbitals, without self-consistency. It hasn't been checked against measurements. A search with twice the effort, from another seed, found a lower form, by over 0.02 J/m², in 3 of 34 films with an ending or moved ions that keep their phase. The largest gain was 0.09 J/m², or 8% of their mean surface energy. The records give the forms so found, but a film with no such start may have missed as much."}, {"for": ["1 × (OH⁻ added on the polarisation's positive face and H⁺ added on its negative one)"], "about": "Single points, in VASP unless another code is named, on r²SCAN+rVV10 structures that the learned potential PET-MAD searched, at 0 K with static nuclei. One-shot HSE06 is HSE06's energy and levels on r²SCAN+rVV10's orbitals, without self-consistency. It hasn't been checked against measurements. A search with twice the effort, from another seed, found a lower form, by over 0.02 J/m², in 3 of 34 films with an ending or moved ions that keep their phase. The largest gain was 0.09 J/m², or 8% of their mean surface energy. The records give the forms so found, but a film with no such start may have missed as much. With hydrogen on the faces, the levels depend on which of several nearly tied arrangements is lowest. In 33 of our first 94 watered films with several forms, those within 0.1 eV of each other differed by over 0.5 eV in the vacuum's step, and by up to 1.9 eV, or 30% of an ionisation energy."}], "members": [{"member": "nothing", "note": "A film that we count as having left this phase is 0.07 J/m² lower in r²SCAN+rVV10. Its faces have over 11 μC/cm² of uncancelled charge.", "r²SCAN+rVV10": 0.9, "r²SCAN": 0.9, "PBEsol": 0.8, "LDA": 0.81}, {"member": "1 × (F⁻ added on the polarisation's positive face and O replaced by F on its negative one)", "note": "The bare film that its change counts from is only metastable, 0.07 J/m² over one that has left the phase, in r²SCAN+rVV10.", "r²SCAN+rVV10": 0.33, "r²SCAN": 0.33, "PBEsol": 0.32, "LDA": 0.32}, {"member": "1 × (OH⁻ added on the polarisation's positive face and H⁺ added on its negative one)", "note": "The bare film that its change counts from is only metastable, 0.07 J/m² over one that has left the phase, in r²SCAN+rVV10.", "r²SCAN+rVV10": -0.03, "r²SCAN": -0.04, "PBEsol": -0.01, "LDA": 0.02}], "agreement": {"margin": 0.05, "all methods": {"on_each_member's_sign": {"agree": 2, "disagree": 0, "too_close_to_tell": 1}, "on_each_pair's_order": {"agree": 3, "disagree": 0}}, "r²SCAN against r²SCAN+rVV10": {"on_each_member's_sign": {"agree": 2, "disagree": 0, "too_close_to_tell": 1}, "on_each_pair's_order": {"agree": 3, "disagree": 0}, "mean_difference": -0.00333, "mean_absolute_difference_as_percent_of_the_mean_size": 0.8, "mean_absolute_difference_in_changes_between_members_as_percent_of_their_mean_size": 1.1}, "PBEsol against r²SCAN+rVV10": {"on_each_member's_sign": {"agree": 2, "disagree": 0, "too_close_to_tell": 1}, "on_each_pair's_order": {"agree": 3, "disagree": 0}, "mean_difference": -0.03, "mean_absolute_difference_as_percent_of_the_mean_size": 10.3, "mean_absolute_difference_in_changes_between_members_as_percent_of_their_mean_size": 12.9}, "LDA against r²SCAN+rVV10": {"on_each_member's_sign": {"agree": 2, "disagree": 0, "too_close_to_tell": 1}, "on_each_pair's_order": {"agree": 3, "disagree": 0}, "mean_difference": -0.0167, "mean_absolute_difference_as_percent_of_the_mean_size": 11.9, "mean_absolute_difference_in_changes_between_members_as_percent_of_their_mean_size": 15.1}}}, {"quantity": "the polar shift in the film's middle, as a percentage of the crystal's", "methods_and_checks": [{"for": ["nothing"], "about": "Single points, in VASP unless another code is named, on r²SCAN+rVV10 structures that the learned potential PET-MAD searched, at 0 K with static nuclei. One-shot HSE06 is HSE06's energy and levels on r²SCAN+rVV10's orbitals, without self-consistency. It hasn't been checked against measurements. A search with twice the effort, from another seed, found a lower form, by over 0.02 J/m², in 0 of 40 bare films that keep their phase. The largest gain was 0.00 J/m², or 0% of their mean surface energy. The records give the forms so found, but a film with no such start may have missed as much."}, {"for": ["1 × (F⁻ added on the polarisation's positive face and O replaced by F on its negative one)"], "about": "Single points, in VASP unless another code is named, on r²SCAN+rVV10 structures that the learned potential PET-MAD searched, at 0 K with static nuclei. One-shot HSE06 is HSE06's energy and levels on r²SCAN+rVV10's orbitals, without self-consistency. It hasn't been checked against measurements. A search with twice the effort, from another seed, found a lower form, by over 0.02 J/m², in 3 of 34 films with an ending or moved ions that keep their phase. The largest gain was 0.09 J/m², or 8% of their mean surface energy. The records give the forms so found, but a film with no such start may have missed as much."}, {"for": ["1 × (OH⁻ added on the polarisation's positive face and H⁺ added on its negative one)"], "about": "Single points, in VASP unless another code is named, on r²SCAN+rVV10 structures that the learned potential PET-MAD searched, at 0 K with static nuclei. One-shot HSE06 is HSE06's energy and levels on r²SCAN+rVV10's orbitals, without self-consistency. It hasn't been checked against measurements. A search with twice the effort, from another seed, found a lower form, by over 0.02 J/m², in 3 of 34 films with an ending or moved ions that keep their phase. The largest gain was 0.09 J/m², or 8% of their mean surface energy. The records give the forms so found, but a film with no such start may have missed as much. With hydrogen on the faces, the levels depend on which of several nearly tied arrangements is lowest. In 33 of our first 94 watered films with several forms, those within 0.1 eV of each other differed by over 0.5 eV in the vacuum's step, and by up to 1.9 eV, or 30% of an ionisation energy."}], "members": [{"member": "nothing", "note": "A film that we count as having left this phase is 0.07 J/m² lower in r²SCAN+rVV10. Its faces have over 11 μC/cm² of uncancelled charge.", "r²SCAN+rVV10": 41.0}, {"member": "1 × (F⁻ added on the polarisation's positive face and O replaced by F on its negative one)", "note": "The bare film that its change counts from is only metastable, 0.07 J/m² over one that has left the phase, in r²SCAN+rVV10.", "r²SCAN+rVV10": 106.0}, {"member": "1 × (OH⁻ added on the polarisation's positive face and H⁺ added on its negative one)", "note": "The bare film that its change counts from is only metastable, 0.07 J/m² over one that has left the phase, in r²SCAN+rVV10.", "r²SCAN+rVV10": 119.0}]}]}